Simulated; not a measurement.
{"formula": "BiSbTe3", "space_group": "P2/m", "property": "a dopant's or impurity's charge states, levels and formation energy", "of": {"defect": "As on Sb's site"}, "series": ["Guests on Sb's site in BiSbTe3 (P2/m)", "As on Sb's site in different crystals"], "results": {"r²SCAN+rVV10": {"method": {"name": "r²SCAN+rVV10 supercell at one k-point, searched from several starting structures in PBEsol, corrected for its size, and set against HSE06's band edges, with the energies of the states that are stable or nearly so from a larger supercell of 100 atoms at four k-points", "program": "VASP 6.6.1 for the supercells and the alignment of the band edges, and our DFT code for the host's permittivities, gap in HSE06 and competing phases, with our own scripts for the search, the relaxations and the size correction", "known_error": "As it's run here, against 16 measured levels of s and p elements on a site (12 in Si or Ge), this method was 0.09 eV off on average, or 7% of the gap (34% at worst), where guessing mid-gap is 31% off. That passed our mark. It gave no value for 2 more. For impurities of all sorts it missed our pass mark in Ge, since it lacked over a fifth of the levels and it often mistook the change from one guest to another: 29 levels were 24% of the gap off on average, and mostly too high. The tests of the method as it's run here weren't blind: the calculation, and our rules for which values count, were refined after results on those cases had been seen, though nothing was fitted to them. Formation energies were checked only for 8 interstitial 3d metals in Si, and were 0.43 eV (16%) from measured ones on average, and mostly too low.", "formation_energies": "They are VASP's, all raised by 0.01 eV, which is our DFT code's difference from it on single points at a charge of 0, each with its own elements. That is because VASP's PAW files here are lighter."}, "values": {"host_band_gap_in_HSE06_eV": 0.6, "stable_charges": [0], "transition_levels": [], "formation_energy_with_fermi_level_at_valence_band_top_eV": {"0": 0.19}, "formation_energy_with_fermi_level_in_mid_gap_eV": 0.19, "growth_for_these_energies": {"favours_the_defect": "most", "chemical_potentials_from_elements_at_0_K_eV": {"As": -0.01, "Sb": -0.33}, "in_equilibrium_with": ["solid As₂Te₃ from the Materials Project", "solid Sb₂Te₃ from the Materials Project"]}}, "bader_charges": {"method": "Bader's partition of r²SCAN+rVV10's density in our DFT code, on VASP's structures and spins, in units of e. They are usually much smaller than formal charges.", "by_the_cell's_charge": {"0": {"guest": 0.22, "atom_that_it_replaces": 0.6, "nearest_neighbours": [{"element": "Te", "count": 6, "mean_charge": -0.41, "in_the_perfect_crystal": -0.48}]}}}, "second_code": {"method": "Our DFT code repeated the stable states in r²SCAN+rVV10 as single points on VASP's structures and spins, with its own PAW files and its own energies of the elements. It then searched each for a lower electronic state, with the spin free and the atoms held. The structures, the band edges, any change in a larger supercell and any hydrogen-like estimate are taken from the first calculation, so those aren't checked.", "formation_energy_from_the_elements_in_mid_gap": {"VASP_eV": 0.49, "dft_eV": 0.51, "difference_as_percent": 2.2}, "search_by_charge": {"0": "It found no state more than 0.05 eV lower."}}}, "HSE06": {"method": {"name": "HSE06 supercell at one k-point, with the atoms relaxed from where r²SCAN+rVV10 left them after a search in PBEsol, and corrected for its size, with r²SCAN+rVV10's changes of energy in a larger supercell of 100 atoms at four k-points", "program": "Our DFT code, after the semilocal runs in VASP 6.6.1, with our own scripts for the search, the relaxations and the size correction", "known_error": "As it's run here, against 18 measured levels of s and p elements on a site (13 in Si or Ge), this method was 0.08 eV off on average, or 9% of the gap (36% at worst), and mostly too high, where guessing mid-gap is 32% off. That passed our mark. For impurities of all sorts it missed our pass mark in Ge, since it lacked over a fifth of the levels and it often mistook the change from one guest to another: 30 levels were 24% of the gap off on average, and mostly too high. The tests of the method as it's run here weren't blind: the calculation, and our rules for which values count, were refined after results on those cases had been seen, though nothing was fitted to them."}, "values": {"host_band_gap_eV": 0.63, "stable_charges": [0], "transition_levels": []}}, "DD-RSH-CAM": {"method": {"name": "DD-RSH-CAM supercell at one k-point, with the atoms relaxed from where r²SCAN+rVV10 left them after a search in PBEsol, and corrected for its size, with r²SCAN+rVV10's changes of energy in a larger supercell of 100 atoms at four k-points", "program": "Our DFT code, after the semilocal runs in VASP 6.6.1, with our own scripts for the search, the relaxations and the size correction", "known_error": "As it's run here, against 16 measured levels of s and p elements on a site (13 in Si or Ge), this method was 0.10 eV off on average, or 10% of the gap (42% at worst), and mostly too high, where guessing mid-gap is 31% off. That passed our mark. It gave no value for 2 more. For impurities of all sorts it missed our pass mark in Ge, since it lacked over a fifth of the levels and it often mistook the change from one guest to another: 30 levels were 23% of the gap off on average, and mostly too high. The tests of the method as it's run here weren't blind: the calculation, and our rules for which values count, were refined after results on those cases had been seen, though nothing was fitted to them."}, "values": {"host_band_gap_eV": 0.47, "stable_charges": [0], "transition_levels": []}}}, "agreement": "The functionals r²SCAN+rVV10, HSE06 and DD-RSH-CAM agree that this defect stays neutral, with no donor or acceptor level. These results aren't independent: the hybrids start from r²SCAN+rVV10's structures and spins, or from each other's, and try no other charge, and r²SCAN+rVV10 takes HSE06's band edges.", "formation_energy_from_the_elements_in_mid_gap": {"about": "The guest comes from its element at 0 K, and any atom that it replaces returns to its own, so no compound limits their chemical potentials. The Fermi level is in the middle of HSE06's gap, and each method has its own lowest charge there. The elements have r²SCAN's structures and magnetic orders in each method, but for weak moments and moves worth under 0.05 eV, and any change that r²SCAN found in a larger supercell is added in each. Unless it's noted otherwise, the r²SCAN and rev-vdW-DF2 values are VASP's, shifted by our DFT code's difference from it on single points in r²SCAN. The HSE06 value comes from the same code and supercells as its levels, with no dispersion forces. The rev-vdW-DF2 value comes from single points in VASP on r²SCAN's structures and spins, at each charge within 0.5 eV of the lowest in r²SCAN. HSE06's and rev-vdW-DF2's formation energies haven't been checked against measurements.", "r²SCAN+rVV10": {"program": "VASP, shifted towards our DFT code", "charge": 0, "energy_eV": 0.51}, "HSE06": {"program": "our DFT code", "charge": 0, "energy_eV": 0.51, "by_charge_with_fermi_level_at_valence_band_top_eV": {"0": 0.51}}, "rev-vdW-DF2": {"program": "VASP, shifted towards our DFT code", "charge": 0, "energy_eV": 0.35}, "agreement": {"on_the_sign": "they agree", "spread_eV": 0.16, "spread_as_percent_of_the_mean_size": 35}}, "explaining_quantities": {"about": "These are for the first supercell, and the charges that came out stable, except those whose energy is only an estimate. Each functional relaxes from the last one's structure, and stops once it's predicted to gain under 8 meV more (16 in r²SCAN, after its first step), so distances may be a few hundredths of an Å off its own minimum, or still the last one's. One k-point can split bonds that should be equal, by as much as 6% for a soft centre in a narrow gap, and so a splitting of that size doesn't show a real distortion. A guest's move off its site may be false too. Orbitals are Kohn–Sham ones at the supercell's one k-point, which misses the band edges, and count from that functional's own valence-band top with no correction for the cell's charge, so they aren't transition levels. The nearest atoms needn't all be bonded.", "host_band_edges_on_r²SCAN+rVV10's_structure_with_the_mean_potentials_aligned": {"r²SCAN+rVV10": {"valence_band_top_eV": 0.0, "conduction_band_bottom_eV": 0.44}, "HSE06": {"valence_band_top_eV": -0.16, "conduction_band_bottom_eV": 0.44}}, "host_static_permittivity_in_r²SCAN_principal_values": [27.1, 157.0, 159.9], "r²SCAN+rVV10": {"moments_and_shares": "within VASP's atomic spheres", "nearest_atoms_of_the_replaced_atom_Å": {"Te": [2.98, 3.01, 3.02, 3.19, 3.2, 3.22]}, "by_charge": {"0": {"nearest_atoms_Å": {"Te": [2.78, 2.84, 2.84, 3.1, 3.15, 3.15]}, "guest_off_its_site_Å": 0.03, "largest_move_of_a_host_atom_Å": 0.2, "the_cell's_moment_μB": 0, "highest_filled_orbital": {"eV": -0.25, "percent_on_the_guest": 1}, "lowest_empty_orbital": {"eV": 0.6, "percent_on_the_guest": 5}}}}, "HSE06": {"moments_and_shares": "Hirshfeld's and Voronoi's, in our DFT code", "nearest_atoms_of_the_replaced_atom_Å": {"Te": [2.96, 2.99, 3.0, 3.18, 3.2, 3.21]}, "by_charge": {"0": {"nearest_atoms_Å": {"Te": [2.74, 2.78, 2.79, 3.11, 3.17, 3.17]}, "guest_off_its_site_Å": 0.03, "largest_move_of_a_host_atom_Å": 0.21, "the_cell's_moment_μB": 0, "highest_filled_orbital": {"eV": -0.25, "percent_on_the_guest": 1}, "lowest_empty_orbital": {"eV": 0.86, "percent_on_the_guest": 4}}}}, "DD-RSH-CAM": {"moments_and_shares": "Hirshfeld's and Voronoi's, in our DFT code", "nearest_atoms_of_the_replaced_atom_Å": {"Te": [2.97, 3.0, 3.01, 3.19, 3.2, 3.22]}, "by_charge": {"0": {"nearest_atoms_Å": {"Te": [2.75, 2.81, 2.81, 3.1, 3.16, 3.16]}, "guest_off_its_site_Å": 0.02, "largest_move_of_a_host_atom_Å": 0.21, "the_cell's_moment_μB": 0, "highest_filled_orbital": {"eV": -0.27, "percent_on_the_guest": 1}, "lowest_empty_orbital": {"eV": 0.68, "percent_on_the_guest": 4}}}}}, "structure": {"host": {"relaxed_in": "r²SCAN+rVV10", "relaxed_by": "our DFT code", "cell": {"a": 7.526, "b": 4.339, "c": 10.692, "beta": 103.61}, "sites": [["Bi", "2m", 0.3967, 0, 0.1951], ["Sb", "2n", 0.1013, 0.5, 0.8084], ["Te", "1a", 0, 0, 0], ["Te", "1e", 0.5, 0.5, 0], ["Te", "2m", 0.2064, 0, 0.646], ["Te", "2n", 0.2771, 0.5, 0.3604]], "starting_structure": "an ordered model of a disordered alloy, made by putting other elements into a structure from the Materials Project or the Crystallography Open Database and relaxing it with the learned potential PET-OMat"}, "defect_in_r²SCAN+rVV10": {"supercell_vectors_Å": [[-7.526, 8.678, 0.004], [5.016, 4.339, 10.388], [2.51, 8.678, -10.393]], "the_16_nearest_atoms_from_the_guest_by_charge_Å": {"0": [["Te", 1.11, -1.98, -1.6], ["Te", 1.11, 2.06, -1.6], ["Te", -2.29, 0.02, -1.67], ["Te", -1.2, -2.09, 1.95], ["Te", -1.2, 2.15, 1.97], ["Te", 2.47, 0.03, 1.96], ["Bi", -3.71, -2.16, -0.02], ["Sb", -0.02, -4.3, 0.02], ["Bi", -3.71, 2.19, -0.02], ["Sb", -0.02, 4.32, 0.02], ["Bi", 3.78, -2.13, -0.03], ["Bi", 3.78, 2.16, -0.03], ["Sb", -2.47, 0.04, 3.98], ["Bi", 1.27, -2.12, 4.03], ["Bi", 1.26, 2.21, 4.02], ["Te", -2.44, -4.31, -1.77]]}}}, "notes": {"on all the methods": ["Charges from +2 to −2 were calculated, in a supercell of 50 atoms whose images lie 11.5 Å apart. There, at one mean-value k-point, away from Γ, VASP relaxed 36 defect structures with PBEsol, and then, with r²SCAN+rVV10, the best at each charge that the defect held. A relaxation stops, often at its first step in the second functional, once it is predicted to gain under 4 meV more in the first or 8 meV in the second (16 after its first step), and that gain is counted. One that runs out of steps may have up to 50 meV left. The size correction (after Kumagai and Oba) uses a static permittivity of 27 to 160 by axis. Across a direct gap of only 0.47 eV that permittivity may be too large, and so the correction too small. It may also be unconverged. Of the structures in PBEsol, 4 began from random distortions, at a charge of 0. Where PBEsol left other forms near the best there, the lowest few were relaxed in r²SCAN+rVV10 too. That stage found no clearly lower state that is counted.", "An electron that might trap itself beside it wasn't sought.", "Only the nearest neighbours are listed, so longer bonds may be left out.", "Every value leaves out spin–orbit coupling, which in r²SCAN+rVV10 narrows the host's gap by 0.35 eV (78%).", "The host was relaxed with its symmetry kept. On a coarser k-mesh that both codes took, VASP's gap with the supercell's PAW files differs from our DFT code's in HSE06 by −0.069 eV (−11.4%), and in DD-RSH-CAM by −0.055 eV (−11.9%). The conduction-band bottom is set by our DFT code's gap, so depths below it from VASP's cells would change by as much against VASP's own.", "DD-RSH-CAM's share of exact exchange comes from the electronic permittivity in r²SCAN, and wasn't made self-consistent. Fitted to the screening in the random-phase approximation on r²SCAN's bands, its inverse range is 1.17 Å⁻¹.", "Spin–orbit coupling closes the host's gap in r²SCAN, or nearly does, and may invert its bands, so that gap's change may understate how far the edges move.", "The search can still miss a lower structure. In 91 settled defects of a random sample, twelve further random starting structures at each charge that they held lowered the least energy at some Fermi level by over 0.1 eV in 11, in r²SCAN's first supercell. The median of those falls was 0.4 eV (17% of the gap), and the largest 1.9 eV. Counting unstable charges too, 27 of 424 states fell by over 0.1 eV. This record's values include no such further random structures.", "To scale any error here, 0.1 eV is 17% of this crystal's gap in HSE06. The tests and other runs of ours that the methods' notes cite mostly used earlier builds of the programs."], "on r²SCAN+rVV10": ["Aligned by the mean electrostatic potential, HSE06's valence-band top lies 0.16 eV below r²SCAN+rVV10's, and its conduction-band bottom 0.01 eV above r²SCAN+rVV10's, whose gap is 0.44 eV with the supercell's settings. Unless it is said below, a deep level stays put while those edges move, so its depth changes by that edge's shift.", "With r²SCAN+rVV10, VASP also relaxed the states that are stable or nearly so in a larger supercell, of 100 atoms whose images lie 15.1 Å apart, and corrected them likewise. That changed their energies by +0.01 eV at 0. In that cell they and the perfect crystal were last relaxed with four k-points in place of one, which by itself changed their energies by up to 0.01 eV. The results include those changes, while the structures are the first cell's. Any other charge takes the change of the nearest one that was repeated. Counting from the valence-band top, the first cell alone gave no level in the gap.", "The defect is neutral at every Fermi level, with no level in the gap.", "At a charge of 0, it has 6 Te at 2.78 to 3.15 Å, where Sb had 6 Te at 2.99 to 3.21 Å.", "These energies put the crystal 2 meV per atom above its competing phases of other formulas, which is within the functional's error, so it is taken as level with them, which narrows the chemical potentials' range or fixes them.", "The chemical potentials rest on energies at 0 K in r²SCAN+rVV10, by our DFT code, of the elements, the host and any competing phases, each relaxed within its symmetry and searched for lower magnetic states in small cells. Those phases were picked from lists of known and predicted crystals by earlier calculations and learned potentials' estimates, so one may have been missed. Unmeasured cells that seem to be only the host with a little of the guest weren't counted.", "The formation energy depends only on the difference between the two chemical potentials, and other pairs may give the same."], "on HSE06": ["Our DFT code then relaxed the perfect cell and one of the defect's structures in HSE06, on the same lattice but without dispersion forces. The perfect cell's atoms moved by up to 0.05 Å, which gained 0.05 eV, and the defect's structures were given the same moves beforehand. The valence-band top and the gap of 0.63 eV are HSE06's by our DFT code for the crystal's own cell, whose atoms were relaxed likewise, but on a k-mesh and with its symmetry kept. That widened the gap by 0.03 eV.", "At each structure's end our DFT code searched for a lower electronic state, with the net spin free. The atoms were held in that search, so it can miss a state that is lower only once they have moved. For the states that count it found none more than 0.03 eV lower.", "With r²SCAN+rVV10, VASP also relaxed the states that are stable or nearly so in a larger supercell, of 100 atoms whose images lie 15.1 Å apart, and corrected them likewise. That changed their energies by +0.01 eV at 0. In that cell they and the perfect crystal were last relaxed with four k-points in place of one, which by itself changed their energies by up to 0.01 eV. HSE06 wasn't run in that cell, and its energies at those charges are given the same changes. Any other charge takes the change of the nearest one that was repeated.", "The defect is neutral at every Fermi level, with no level found in the gap. No positive state was found to be stable in the gap. No negative state was found to be stable in the gap.", "Counting from the valence-band top, the study from r²SCAN+rVV10's energies, in HSE06's gap of 0.60 eV on r²SCAN's structure, has no level in the gap.", "At a charge of 0, it has 6 Te at 2.74 to 3.17 Å, where Sb had 6 Te at 2.96 to 3.20 Å.", "The defect's own relaxation in HSE06 gained 0.02 eV at 0."], "on DD-RSH-CAM": ["Our DFT code then relaxed the perfect cell and one of the defect's structures in DD-RSH-CAM, on the same lattice but without dispersion forces. The perfect cell's atoms moved by up to 0.02 Å, which gained 0.00 eV, and the defect's structures were given the same moves beforehand. The valence-band top and the gap of 0.47 eV are DD-RSH-CAM's by our DFT code for the crystal's own cell, whose atoms were relaxed likewise, but on a k-mesh and with its symmetry kept. That widened the gap by 0.01 eV. DD-RSH-CAM's share of exact exchange falls from 100% at short range to 3% at long range, which is the inverse of the crystal's electronic permittivity, and is half way between at 0.4 Å.", "At each structure's end our DFT code searched for a lower electronic state, with the net spin free. The atoms were held in that search, so it can miss a state that is lower only once they have moved. For the states that count it found none more than 0.03 eV lower.", "With r²SCAN+rVV10, VASP also relaxed the states that are stable or nearly so in a larger supercell, of 100 atoms whose images lie 15.1 Å apart, and corrected them likewise. That changed their energies by +0.01 eV at 0. In that cell they and the perfect crystal were last relaxed with four k-points in place of one, which by itself changed their energies by up to 0.01 eV. DD-RSH-CAM wasn't run in that cell, and its energies at those charges are given the same changes. Any other charge takes the change of the nearest one that was repeated.", "The defect is neutral at every Fermi level, with no level found in the gap. No positive state was found to be stable in the gap. No negative state was found to be stable in the gap.", "Counting from the valence-band top, the study from r²SCAN+rVV10's energies, in HSE06's gap of 0.6 eV, has no level in the gap.", "At a charge of 0, it has 6 Te at 2.75 to 3.16 Å, where Sb had 6 Te at 2.98 to 3.21 Å.", "The defect's own relaxation in DD-RSH-CAM gained 0.01 eV at 0."]}, "run_times": ["HSE06 single point, with a search for lower states, in our DFT code (50 atoms): 13 s on one H100.", "HSE06 relaxation, with a search for lower states, in our DFT code, 2 runs (50 atoms): 161 to 254 s each on 8 vCPUs (AMD EPYC).", "HSE06 band edges of the host in our DFT code (10 atoms): 12 s on 16 vCPUs (AMD EPYC).", "HSE06 relaxation of the host's own cell in our DFT code (10 atoms): 47 s on 8 vCPUs (AMD EPYC).", "HSE06 band edges of the host in our DFT code (10 atoms): 24 s on 8 vCPUs (AMD EPYC).", "DD-RSH-CAM single point, with a search for lower states, in our DFT code (50 atoms): 219 s on 8 vCPUs (AMD EPYC).", "DD-RSH-CAM relaxation, with a search for lower states, in our DFT code, 2 runs (50 atoms): 155 to 298 s each on 8 vCPUs (AMD EPYC).", "DD-RSH-CAM band edges of the host in our DFT code (10 atoms): 14 s on 16 vCPUs (AMD EPYC).", "DD-RSH-CAM relaxation of the host's own cell in our DFT code (10 atoms): 58 s on 8 vCPUs (AMD EPYC).", "DD-RSH-CAM band edges of the host in our DFT code (10 atoms): 74 s on 8 vCPUs (Intel Xeon).", "HSE06 single point of a reference in our DFT code, 2 runs (2 atoms): 18 to 28 s each on 8 vCPUs (AMD EPYC).", "r²SCAN+rVV10 single point, with a search for lower states, in our DFT code, 2 runs (50 atoms): 57 to 296 s each on 8 vCPUs (AMD EPYC, Intel Xeon).", "r²SCAN+rVV10 single point of a reference in our DFT code, 2 runs (2 atoms): 8 to 18 s each on 8 vCPUs (Intel Xeon)."]}